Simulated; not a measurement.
{"formula": "YHfAu4", "space_group": "P4/mmm", "property": "optical response and colour of a metal", "method": {"name": "r²SCAN", "program": "dft", "known_error": "In our tests on 21 metals, its reflectance near 633 nm missed the measured one by 4 percentage points in the median, but by 19 to 28 in copper, TiN and AuAl₂, and in an earlier test by 38 in VN."}, "notes": ["The spectrum is that of independent particles, without local fields or spin–orbit coupling. The free electrons' damping isn't calculated, but taken as 0.1 eV. The transitions between bands are smeared by 0.1 eV, and their lifetimes, which would smooth peaks and dips, are left out.", "A reflectance is a flat surface's at normal incidence, and the colour is that of its mirror reflection in daylight. They and ε are means over polarisations. The film is free-standing and has that mean ε, and the sunlight is AM1.5G. The sphere is far smaller than the wavelength, and a value for a range is a mean over photon energy.", "r²SCAN puts the filled d bands of Au too high, so any transitions from them begin too low, in a true metal by some tenths of an eV.", "The lowest plasmon is taken as the first energy at which ε₁ rises through zero with an ε₂ under 2, or under 5 if that zero is sharp. The strongest peak of energy loss can lie far higher. Over 8 eV ε₁ often grazes zero, so the plasmon can be many eV wide, and another zero could have counted. Its energy hasn't been tested against measurement."], "structure": {"cell": {"a": 3.623, "c": 8.908}, "sites": [["Y", "1a", 0, 0, 0], ["Hf", "1d", 0.5, 0.5, 0.5], ["Au", "2g", 0, 0, 0.341], ["Au", "2h", 0.5, 0.5, 0.1762]], "relaxed_in": "r²SCAN", "starting_structure": "a calculated one from the Open Quantum Materials Database"}, "values": {"unscreened_plasma_energy_of_free_electrons_eV": 3.86, "least_unscreened_plasma_energy_over_polarisations_eV": 2.36, "polarisation_of_plasmon_and_onset": "across c", "lowest_plasmon_eV": 11.16, "interband_onset_eV": null, "reflectance_percent": {"450 nm": 47, "550 nm": 51, "633 nm": 50, "650 nm": 49}, "permittivity_at_633_nm": {"ε1": 8.5, "ε2": 21}, "interband_ε2": {"0.5 eV": 16, "0.75 eV": 13, "1 eV": 15, "1.25 eV": 22, "1.5 eV": 20, "2 eV": 21, "3 eV": 14, "5 eV": 11}, "colour_CIELAB": {"L*": 76, "a*": 0, "b*": 3, "C*": 3}, "sunlight_absorbed_by_an_opaque_piece_percent": 50, "daylight_through_a_10_nm_film_percent": 23, "width_of_hyperbolic_range_eV": 0.0, "absorption_of_a_small_sphere_in_water_um2_per_um3": {"400 to 700 nm": 14, "700 to 1350 nm": 5.4}, "mean_interband_ε2_from_800_to_2500_nm": 17}, "ground_state": {"method": "r²SCAN", "program": "dft", "energy_above_hull_meV_per_atom": 3, "magnetic_order": "none"}, "notes_on_the_results": {"notes": ["The free electrons' plasma energy is 3.86 eV (4.4 across c and 2.4 along c). The plasmon is given for light polarised across c, where the crystal conducts best. That polarisation's ε₁ first rises through zero at 0.93 eV, but with an ε₂ of 14 that is too damped to count as a plasmon. The lowest zero that is sharp, or has little loss, is the plasmon at 11.16 eV.", "Up to 8 eV, the mean ε₂ of the transitions between bands has local peaks of 23 at 1.3 eV, 22 at 2.0 eV and 12 at 4.6 eV. For light polarised across c, the ε₂ of the transitions between bands is already over 1 at 0.3 eV, the lowest energy that is looked at, so no onset is given. A clear window, in which it stays under 1 just above the plasmon, is looked for only where the plasmon lies under 5 eV.", "At 633 nm, depending on the polarisation, it reflects 49% across c and 52% along c, a contrast of 3 points.", "The absorption of a small sphere of it in water has no strong, clear peak between 0.5 and 5 eV, but rises to 43 μm² per μm³ by 5 eV. The sphere's plasmon needs ε₁ near −3.5 and a small ε₂.", "From 2.94 eV to 3.70 eV, ε₁ is negative for one polarisation and positive for another, and that is the widest of several such stretches. But to count as hyperbolic it has to be larger in size than ε₂ in both, and no such range is 0.05 eV wide. Within that stretch it comes nearest at 3.40 eV, where ε is 4.5 + 10i across c and −4.1 + 9.4i along c."]}, "run_times": {"this_property": ["r²SCAN single point with independent-particle optics (6 atoms, 486 k-points, 103 bands, k·p interpolation between the k-points): 59 s on 4 vCPUs (AMD EPYC)."]}}